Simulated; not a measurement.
{"material": "amorphous SiO₂/largely crystalline HfO₂ with an oxide layer of 75% Tl and 25% Ti", "family": "dipole layers between amorphous silica and largely crystalline hafnia", "design": {"dopant": "Tl", "codopant": "Ti", "share": 25}, "added_cations_1e14_per_cm2": {"Ti": 1.81, "Tl": 5.44}, "method": "Learned potentials made this structure. NEP89 quenched the two films, and PET-MAD relaxed them, and then, with every mass set to 25 u, melted the middle of the stack at 5000 K, held it at 3200 K for 4.5 ps, cooled it to 1400 K in 9 ps and then to 100 K, and relaxed it. r²SCAN at 500 eV (PAW, Γ point, dipole correction) then relaxed it for up to 12 steps, towards 0.12 eV/Å. Atoms tagged 0 stayed where the potentials put them, and those tagged 2 moved as one body. The undoped stacks' and crystalline oxides' values were calculated beforehand in the DFT code, with the same PAW files. A threshold shift is the vacuum step of a blank, which is the same stack with a layer of HfO₂, less this stack's.", "check_against_measurements": "This method missed its check: for six elements, differences between mean shifts were 0.32 V off, where 0.25 was allowed and predicting no change gives 0.44. That supports a large change's direction, and not its size. The other quantities are unchecked. Measured with Ti alone, in other stacks: about +0.25 V for 1 nm of its oxide (Maeng et al., Applied Physics Letters 96, 082905, 2010). No measured shift was compared for Tl.", "limits": "There is no silicon channel, gate metal or fixed charge, and the layer was put at the interface by hand. The potentials have no explicit long-range electrostatics. PET-MAD's energies favour large dipoles more than r²SCAN's do, so it probably exaggerates differences between layers. The slab's free faces can set its gap. The melt's height is fixed by an assumed volume for each oxide, which the added thickness mostly repeats.", "note": "This is one small glass. Its step scatters from glass to glass by 0.6 to 1.2 V, depending on the layer, so only the mean of many is a prediction. A state's shares are as the DFT code divides it among the atoms, and another division would give other shares.", "zero_of_the_shifts": "The blank only adds HfO₂ to HfO₂, which should shift nothing, yet its vacuum step lies 0.26 ± 0.05 V from that of the stack with no layer, for an unknown cause. So the zero of these shifts is unsure by about that much, and those from the blank were mostly more negative than the measured ones.", "threshold_shift_of_all_cells_V": {"mean": -0.962, "standard_error": 0.072, "cells": 125, "mean_from_the_stack_with_no_layer": -0.69}, "r2SCAN": {"vacuum_step_hafnia_less_silica_eV": -1.026, "slab_gap_eV": 3.096, "highest_filled_state_shares": {"O": 0.59, "Si": 0.02, "Hf": 0.01, "Ti": 0.01, "Tl": 0.38}, "lowest_empty_state_shares": {"O": 0.2, "Si": 0.0, "Hf": 0.06, "Ti": 0.73, "Tl": 0.0}, "threshold_shift_V": -0.119, "largest_force_left_eV_per_angstrom": 0.528, "dopants": {"Ti": {"effective_coordination_number": 4.24, "oxygen_bond_angstrom": 1.843, "share_of_its_oxygens_on_Si": 0.11, "share_of_its_oxygens_on_Hf": 0.78}, "Tl": {"effective_coordination_number": 4.05, "oxygen_bond_angstrom": 2.672, "share_of_its_oxygens_on_Si": 0.58, "share_of_its_oxygens_on_Hf": 0.46}}, "Si_O_Si_bridges": 46, "oxygens_on_one_Si": 5, "O_O_bonds": 0}, "structure_from_the_learned_potentials": {"cell_angstrom": [10.5, 10.5, 29.0], "elements": "O O O O O O O O O Si O O Si Si O Si Si Si O O O O O O O Si O O O O O Si O O O O O O O O O O Si Si Si O Si O O O Si O O O Si Si O O Si Si Si O Si O Si Si O O Si O Si Si O Hf O O Hf Hf Hf O O Hf Hf O O O O Hf O O O O Hf Hf Hf Hf Hf O O O O Hf Hf O O O Hf O Hf O O O Hf Hf O O Hf O O Hf O Hf O O O Hf Hf O O O O O O Hf O O O O O O O O O O O Ti O Ti O Tl O Tl O Tl Tl O Tl O Tl", "tags": "011011101101010001010010001001110010000111001101111111010001000001001111211122121221111211221111112221122222122211212222221212211111221222121111111111111111111", "positions_angstrom": [[2.528, 2.356, 7.781], [2.46, 8.172, 10.861], [9.576, 10.162, 10.856], [9.384, 2.866, 5.508], [4.622, 2.034, 15.747], [0.081, 3.839, 11.846], [9.311, 9.817, 13.583], [5.701, 1.542, 8.166], [3.975, 2.174, 10.084], [1.468, 7.289, 9.912], [9.777, 0.232, 5.777], [1.323, 5.823, 10.561], [1.121, 2.605, 8.554], [9.396, 0.349, 12.317], [4.651, 5.591, 5.238], [5.046, 5.304, 8.392], [5.757, 1.38, 6.553], [10.34, 9.545, 9.59], [10.267, 6.33, 7.593], [8.208, 1.384, 12.308], [6.161, 8.542, 7.895], [0.676, 4.146, 8.398], [6.206, 8.437, 10.691], [8.3, 8.687, 6.226], [2.06, 7.514, 8.379], [2.782, 2.344, 6.162], [2.406, 2.615, 12.213], [6.246, 7.569, 5.452], [6.214, 5.723, 7.36], [10.497, 7.96, 9.908], [1.416, 10.062, 9.419], [10.352, 5.332, 11.199], [2.756, 3.814, 5.474], [6.211, 10.37, 6.079], [6.487, 2.054, 10.734], [10.495, 1.789, 7.713], [9.468, 9.701, 8.232], [2.093, 6.323, 6.069], [4.251, 1.66, 5.94], [4.133, 9.348, 9.298], [1.032, 2.14, 10.083], [7.344, 8.159, 13.194], [6.706, 8.83, 6.398], [8.045, 3.649, 6.094], [2.808, 9.638, 10.179], [6.744, 2.553, 13.728], [3.29, 5.213, 6.057], [4.72, 8.139, 12.898], [0.254, 1.256, 12.512], [4.842, 6.676, 9.295], [3.61, 1.71, 11.59], [5.558, 4.046, 9.256], [6.226, 10.393, 12.515], [9.789, 6.272, 12.312], [1.117, 7.121, 7.107], [6.51, 1.538, 12.358], [1.428, 1.684, 5.513], [7.371, 4.934, 5.266], [9.78, 4.975, 8.359], [0.892, 2.474, 11.657], [6.162, 5.963, 5.755], [6.855, 2.518, 6.118], [9.676, 9.382, 6.661], [8.59, 4.231, 7.534], [10.389, 1.69, 6.081], [5.372, 8.255, 9.295], [3.717, 4.89, 7.587], [0.492, 8.458, 6.416], [6.058, 8.806, 12.324], [9.34, 5.185, 9.897], [5.486, 2.43, 9.532], [8.434, 8.644, 14.353], [3.555, 9.09, 23.762], [1.999, 1.452, 19.559], [0.902, 8.717, 19.552], [7.059, 3.548, 16.424], [1.806, 2.69, 23.332], [1.806, 7.939, 23.329], [7.244, 4.12, 18.321], [7.058, 6.649, 23.698], [9.199, 3.172, 18.715], [3.555, 5.275, 22.231], [5.306, 7.938, 23.33], [3.537, 0.21, 20.147], [9.125, 8.325, 18.343], [3.084, 0.159, 11.403], [7.058, 5.491, 20.07], [0.059, 0.025, 22.231], [3.417, 5.362, 20.007], [7.169, 0.059, 20.115], [0.054, 3.84, 23.755], [5.304, 9.405, 21.942], [0.203, 9.731, 18.049], [0.488, 6.823, 15.908], [5.162, 6.716, 19.293], [3.792, 5.894, 16.044], [5.358, 0.938, 19.541], [4.932, 4.874, 14.817], [0.057, 6.651, 23.698], [3.557, 1.4, 23.704], [1.806, 4.154, 21.94], [7.446, 9.347, 17.697], [1.914, 7.104, 19.691], [8.808, 9.409, 21.938], [1.808, 1.427, 21.75], [8.809, 6.68, 21.744], [8.806, 2.688, 23.325], [0.057, 9.092, 23.756], [8.673, 1.449, 19.613], [7.053, 3.838, 23.751], [5.302, 1.426, 21.744], [7.057, 1.399, 23.695], [0.113, 4.634, 18.225], [8.603, 6.849, 19.613], [5.306, 6.677, 21.746], [6.8, 7.878, 19.046], [5.304, 2.688, 23.325], [8.805, 4.157, 21.937], [8.811, 1.429, 21.742], [0.055, 5.274, 22.23], [1.808, 6.676, 21.747], [7.056, 0.022, 22.229], [1.598, 3.405, 19.021], [3.556, 3.841, 23.758], [6.795, 2.453, 19.351], [7.055, 5.274, 22.23], [3.556, 0.023, 22.235], [0.059, 0.68, 20.004], [1.349, 6.359, 17.871], [4.667, 7.068, 17.323], [10.489, 5.769, 20.038], [1.627, 0.67, 17.812], [1.809, 9.403, 21.938], [8.807, 7.941, 23.326], [2.26, 6.642, 15.022], [3.556, 6.649, 23.702], [0.056, 1.399, 23.702], [5.303, 4.155, 21.935], [2.98, 4.338, 16.937], [7.056, 9.09, 23.755], [0.714, 8.724, 16.474], [3.686, 7.917, 19.716], [5.273, 4.75, 18.32], [9.368, 7.408, 14.82], [7.638, 9.156, 15.713], [5.755, 3.205, 15.131], [8.843, 0.337, 17.904], [3.515, 4.061, 18.652], [3.949, 2.361, 19.009], [2.173, 2.214, 15.592], [4.808, 1.875, 12.601], [4.221, 5.802, 12.231], [0.021, 4.844, 16.259], [9.162, 2.823, 14.896], [7.725, 5.61, 13.003], [5.741, 10.421, 17.873], [4.483, 10.078, 15.816], [8.69, 5.598, 18.071], [2.352, 8.919, 13.552]]}, "structure_after_r2SCAN": {"cell_angstrom": [10.5, 10.5, 29.0], "elements": "O O O O O O O O O Si O O Si Si O Si Si Si O O O O O O O Si O O O O O Si O O O O O O O O O O Si Si Si O Si O O O Si O O O Si Si O O Si Si Si O Si O Si Si O O Si O Si Si O Hf O O Hf Hf Hf O O Hf Hf O O O O Hf O O O O Hf Hf Hf Hf Hf O O O O Hf Hf O O O Hf O Hf O O O Hf Hf O O Hf O O Hf O Hf O O O Hf Hf O O O O O O Hf O O O O O O O O O O O Ti O Ti O Tl O Tl O Tl Tl O Tl O Tl", "tags": "011011101101010001010010001001110010000111001101111111010001000001001111211122121221111211221111112221122222122211212222221212211111221222121111111111111111111", "positions_angstrom": [[2.528, 2.356, 7.781], [2.501, 8.239, 10.837], [9.664, 10.284, 10.758], [9.384, 2.866, 5.508], [4.448, 2.71, 15.529], [0.06, 3.943, 11.806], [9.485, 9.846, 13.427], [5.701, 1.542, 8.166], [3.934, 2.325, 10.024], [1.5, 7.336, 9.914], [9.777, 0.232, 5.777], [1.362, 5.85, 10.502], [1.121, 2.605, 8.554], [9.407, 0.407, 12.213], [4.651, 5.591, 5.238], [5.046, 5.304, 8.392], [5.757, 1.38, 6.553], [10.39, 9.577, 9.541], [10.267, 6.33, 7.593], [8.074, 1.214, 12.22], [6.161, 8.542, 7.895], [0.676, 4.146, 8.398], [5.993, 8.395, 10.77], [8.3, 8.687, 6.226], [2.06, 7.514, 8.379], [2.782, 2.344, 6.162], [2.374, 2.7, 12.155], [6.246, 7.569, 5.452], [6.214, 5.723, 7.36], [10.532, 8.009, 9.918], [1.451, 10.086, 9.314], [10.376, 5.444, 11.17], [2.756, 3.814, 5.474], [6.211, 10.37, 6.079], [6.42, 1.981, 10.703], [10.495, 1.789, 7.713], [9.468, 9.701, 8.232], [2.093, 6.323, 6.069], [4.251, 1.66, 5.94], [4.127, 9.381, 9.197], [1.01, 2.15, 10.076], [7.446, 8.248, 13.044], [6.706, 8.83, 6.398], [8.045, 3.649, 6.094], [2.827, 9.683, 10.105], [6.726, 2.413, 13.718], [3.29, 5.213, 6.057], [4.861, 7.954, 13.24], [0.166, 1.414, 12.486], [4.808, 6.687, 9.257], [3.573, 1.807, 11.507], [5.608, 4.066, 9.249], [5.971, 10.359, 12.562], [9.976, 6.435, 12.297], [1.117, 7.121, 7.107], [6.403, 1.47, 12.341], [1.428, 1.684, 5.513], [7.371, 4.934, 5.266], [9.78, 4.975, 8.359], [0.854, 2.58, 11.619], [6.162, 5.963, 5.755], [6.855, 2.518, 6.118], [9.676, 9.382, 6.661], [8.59, 4.231, 7.534], [10.389, 1.69, 6.081], [5.331, 8.265, 9.28], [3.717, 4.89, 7.587], [0.492, 8.458, 6.416], [6.012, 8.756, 12.413], [9.348, 5.263, 9.887], [5.473, 2.451, 9.506], [8.472, 8.807, 14.198], [3.663, 9.662, 23.18], [2.134, 2.03, 18.945], [1.066, 9.274, 18.958], [7.103, 3.845, 16.084], [1.914, 3.261, 22.75], [1.914, 8.51, 22.748], [7.365, 4.657, 17.869], [7.166, 7.221, 23.117], [9.312, 3.68, 18.172], [3.663, 5.846, 21.65], [5.414, 8.51, 22.749], [3.648, 0.796, 19.564], [9.22, 8.942, 17.919], [3.101, 0.258, 11.272], [7.19, 6.048, 19.531], [0.167, 0.597, 21.649], [3.512, 5.931, 19.368], [7.275, 0.593, 19.502], [0.162, 4.412, 23.174], [5.412, 9.977, 21.361], [0.302, 10.262, 17.483], [0.744, 7.215, 15.463], [5.285, 7.254, 18.656], [4.284, 6.743, 15.088], [5.44, 1.607, 18.993], [5.204, 5.216, 14.191], [0.165, 7.222, 23.116], [3.665, 1.972, 23.123], [1.914, 4.726, 21.358], [7.466, 9.922, 17.347], [2.035, 7.644, 19.123], [8.916, 9.981, 21.357], [1.916, 1.999, 21.168], [8.917, 7.252, 21.162], [8.914, 3.259, 22.743], [0.165, 9.664, 23.174], [8.795, 1.974, 19.061], [7.161, 4.41, 23.17], [5.41, 1.998, 21.162], [7.165, 1.971, 23.114], [0.182, 5.129, 17.708], [8.734, 7.384, 19.061], [5.414, 7.249, 21.165], [6.915, 8.438, 18.642], [5.412, 3.26, 22.744], [8.913, 4.729, 21.355], [8.919, 2.001, 21.161], [0.163, 5.846, 21.648], [1.916, 7.248, 21.165], [7.164, 0.594, 21.648], [1.741, 3.96, 18.296], [3.664, 4.413, 23.176], [6.946, 3.047, 18.976], [7.163, 5.846, 21.648], [3.664, 0.595, 21.654], [0.185, 1.223, 19.431], [1.352, 6.887, 17.374], [5.097, 7.625, 16.624], [10.589, 6.278, 19.506], [1.727, 1.209, 17.229], [1.917, 9.974, 21.356], [8.915, 8.512, 22.745], [2.432, 7.217, 14.454], [3.664, 7.221, 23.12], [0.164, 1.971, 23.12], [5.411, 4.727, 21.354], [3.334, 5.31, 16.265], [7.164, 9.662, 23.174], [0.801, 9.205, 15.917], [3.791, 8.461, 18.942], [5.439, 5.295, 17.831], [9.355, 7.595, 14.755], [7.667, 9.541, 15.402], [5.778, 3.559, 14.82], [8.94, 0.899, 17.333], [3.644, 4.706, 17.918], [4.048, 2.968, 18.408], [2.035, 3.205, 15.075], [4.75, 1.979, 12.537], [4.059, 5.727, 11.863], [0.227, 5.245, 15.736], [8.997, 2.492, 14.897], [8.306, 5.556, 13.539], [5.809, 11.076, 17.33], [4.208, 10.785, 15.568], [8.794, 6.131, 17.512], [1.982, 9.627, 13.551]]}, "run_times": ["melt and quench of 2 cells with the learned potential PET-MAD, 64 runs (159 atoms): 1,997 to 5,311 s each on 4 vCPUs (AMD EPYC, Intel Xeon).", "r²SCAN relaxation, 125 runs (159 atoms): 112 to 1,273 s each on 16 vCPUs (AMD EPYC, Intel Xeon).", "HSE06 single point, 4 runs (159 atoms): 459 to 720 s each on 16 vCPUs (AMD EPYC)."]}